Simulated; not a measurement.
{"material": "PbZrO₃/LaScO₃ on SrSnO₃(001)", "family": "junctions of perovskite oxides", "design": {"substrate": "SrSnO3", "face": "001", "first": "PbZrO3", "second": "LaScO3"}, "junction": "PbZrO₃/LaScO₃ on SrSnO₃(001)", "structure": "perovskite", "substrate": "SrSnO₃", "face": "(001)", "method": {"program": "dft", "version": "0.2.0 for most permittivities and relaxations of superlattices", "settings": "PAW at 520 eV. Each layer is relaxed in r²SCAN as a strained bulk crystal. Its band edges are those of a dielectric-dependent hybrid, which is PBE0 with its share of exact exchange set once to the inverse of the layer's electronic permittivity in r²SCAN. r²SCAN adds the shifts from a finer k-mesh and from spin–orbit coupling. The potentials at the atoms of an r²SCAN superlattice line up the two layers, whose middles are held while the interfaces relax, and the barriers are the mean of its two interfaces'."}, "check_against_measurements": {"summary": "The barrier for holes was compared with five measured junctions (Schafranek et al., 2011; Treske et al., 2015; Baniecki et al., 2017; Kim et al., 2019; Hoffmann et al., 2026), which are too few for a verdict. Two of the five are photoemission values that their authors think 0.3 and 0.4 eV too small, and two more junctions were left out since laboratories disagree. Its mean error was 0.58 eV in a value, more than the measured values' mean size of 0.34 eV, and 0.43 eV in a change between two junctions, which beats predicting no change (0.73 eV) only through one of the five. Two barriers calculated as 1.1 eV were measured as 0.16 and 0.30 eV, and one calculated as −0.54 eV as 0.15 eV. HSE06, which hadn't been chosen beforehand, did better on the same five, with 0.37 eV in a value and 0.16 eV in a change. The barrier for electrons did worse than predicting no change, with a mean error of 1.2 eV on six junctions, whose values were derived from valence offsets and gaps, or from tunnelling fits that their authors call underestimates (Kim et al., 2017 and 2019; Cho et al., 2021). Alloys and the gaps are unchecked.", "properties": {"barrier for holes": {"bar": "missed, with too few cases, an error in a change of 0.43 eV, against a bar of 0.35 and 0.73 for predicting no change, and an error in a value of 0.58 eV, against a bar of 0.17", "least_change_taken_as_resolved": "0.75 eV"}}, "failed": {"barrier for electrons": "an error in a change of 0.83 eV, against a bar of 0.13 and 0.27 for predicting no change"}}, "warnings": "An alloy is one small ordered cell, the interfaces are undoped, and the atoms don't vibrate. Whether a layer could be grown, or would relax its strain, separate or take another structure, is untested. Each bulk layer keeps a centre of inversion, so a ferroelectric is calculated unpolarised. The superlattice's free planes can polarise. In five junctions with a titanate, barring their moves in the plane changed the r²SCAN line-up by up to 0.05 eV. Relaxed in the DFT code's r²SCAN, eleven alloys' lattice constants lay from 0.1% below to 0.8% above the interpolated ones, so an alloy's strains can be out by that much. Two B cations in equal amounts are in rock-salt order, whose gap may be far from a random alloy's. The layers share an AO plane at one interface and a BO₂ plane at the other, and the barriers are the mean of the two. Those planes leave no charge even where the cations' valences differ, so any electron gas is left out.", "definitions": "The barrier for electrons is the second layer's conduction edge less the first's, and that for holes is the first's valence edge less the second's. Of the four methods, the last is the result, and the only one that the check against measurements speaks of. The substrate only sets the lattice in the plane. Strain is positive under tension, against a lattice that in an alloy is interpolated linearly between calculated ones.", "barriers_from_the_first_layer_into_the_second_eV": {"r²SCAN": {"electrons": 0.964, "holes": 0.416}, "HSE06": {"electrons": 1.477, "holes": 0.679}, "dielectric-dependent hybrid": {"electrons": 1.565, "holes": 0.86}, "that hybrid with spin–orbit coupling": {"electrons": 1.936, "holes": 0.845}}, "calculated_alignment": "straddling (type I)", "layers": [{"material": "PbZrO₃", "is_an_ordered_model_of_an_alloy": false, "strains_along_the_cell_vectors_in_the_plane_percent": [-2.1, -2.1], "principal_strains_in_the_plane_percent": [-2.1, -2.1], "strain_along_the_growth_percent": 2.01, "mean_bonds_A": {"Zr–O": 2.096}, "mean_B_O_B_angles_degrees": {"in the plane": 154.2, "across the plane": 161.2}, "electronic_permittivity_r2scan": 5.95, "share_of_exact_exchange": 0.168, "orbitals_of_the_edges_r2scan": {"valence": {"O 2p": 0.755, "Pb 6s": 0.236}, "conduction": {"O 2s": 0.145, "O 2p": 0.088, "Zr 4s": 0.011, "Zr 5s": 0.011, "Zr 4d": 0.055, "Pb 6p": 0.688}}, "gap_eV": {"r²SCAN": 3.062, "HSE06": 3.624, "dielectric-dependent hybrid": 3.75, "that hybrid with spin–orbit coupling": 3.392}, "structure_before_relaxing_A": {"symbols": ["O", "O", "O", "O", "O", "O", "O", "O", "O", "O", "O", "O", "Zr", "Zr", "Zr", "Zr", "Pb", "Pb", "Pb", "Pb"], "cell": [[5.723, 0.0, 0.0], [0.0, 5.723, 0.0], [0.0, 0.0, 8.373152]], "positions": [[1.287675, 1.573825, -0.209341], [4.149175, 1.287675, 0.209341], [1.573825, 4.435325, -0.209341], [4.435325, 4.149175, 0.209341], [0.286133, 0.0, 2.093288], [2.575367, 2.8615, 2.093288], [1.287675, 1.573825, 4.395917], [4.149175, 1.287675, 3.977235], [1.573825, 4.435325, 4.395917], [4.435325, 4.149175, 3.977235], [-0.286133, 0.0, 6.279864], [3.147633, 2.8615, 6.279864], [0.0, 0.0, 0.0], [2.8615, 2.8615, 0.0], [0.0, 0.0, 4.186576], [2.8615, 2.8615, 4.186576], [2.8615, 0.0, 2.093288], [0.0, 2.8615, 2.093288], [2.8615, 0.0, 6.279864], [0.0, 2.8615, 6.279864]]}, "structure_after_relaxing_A": {"symbols": ["O", "O", "O", "O", "O", "O", "O", "O", "O", "O", "O", "O", "Zr", "Zr", "Zr", "Zr", "Pb", "Pb", "Pb", "Pb"], "cell": [[5.723, 0.0, 0.0], [0.0, 5.723, 0.0], [0.0, 0.0, 8.432776]], "positions": [[1.149236, 1.710509, 8.192827], [4.010736, 1.150991, 0.239949], [1.712264, 4.572009, 8.192827], [4.573764, 4.012491, 0.239949], [0.344603, 0.050355, 2.108194], [2.516897, 2.911855, 2.108194], [1.149236, 1.710509, 4.456337], [4.010736, 1.150991, 3.976439], [1.712264, 4.572009, 4.456337], [4.573764, 4.012491, 3.976439], [5.378397, -0.050355, 6.324582], [3.206103, 2.811145, 6.324582], [0.0, -0.0, 0.0], [2.8615, 2.8615, 0.0], [0.0, -0.0, 4.216388], [2.8615, 2.8615, 4.216388], [2.846385, -0.102291, 2.108194], [0.015115, 2.759209, 2.108194], [2.876615, 0.102291, 6.324582], [-0.015115, 2.963791, 6.324582]]}}, {"material": "LaScO₃", "is_an_ordered_model_of_an_alloy": false, "strains_along_the_cell_vectors_in_the_plane_percent": [-0.17, -0.17], "principal_strains_in_the_plane_percent": [-0.17, -0.17], "strain_along_the_growth_percent": 0.03, "mean_bonds_A": {"Sc–O": 2.102}, "mean_B_O_B_angles_degrees": {"in the plane": 149.2, "across the plane": 147.8}, "electronic_permittivity_r2scan": 4.64, "share_of_exact_exchange": 0.216, "orbitals_of_the_edges_r2scan": {"valence": {"O 2p": 0.96, "La 5p": 0.011, "La 5d": 0.019, "La 4f": 0.006}, "conduction": {"O 2p": 0.022, "Sc 3d": 0.63, "La 5d": 0.1, "La 4f": 0.247}}, "gap_eV": {"r²SCAN": 4.442, "HSE06": 5.779, "dielectric-dependent hybrid": 6.176, "that hybrid with spin–orbit coupling": 6.173}, "structure_before_relaxing_A": {"symbols": ["O", "O", "O", "O", "O", "O", "O", "O", "O", "O", "O", "O", "Sc", "Sc", "Sc", "Sc", "La", "La", "La", "La"], "cell": [[5.723, 0.0, 0.0], [0.0, 5.723, 0.0], [0.0, 0.0, 8.115496]], "positions": [[1.287675, 1.573825, -0.202905], [4.149175, 1.287675, 0.202905], [1.573825, 4.435325, -0.202905], [4.435325, 4.149175, 0.202905], [0.286126, 0.0, 2.028874], [2.575374, 2.8615, 2.028874], [1.287675, 1.573825, 4.260653], [4.149175, 1.287675, 3.854844], [1.573825, 4.435325, 4.260653], [4.435325, 4.149175, 3.854844], [-0.286126, 0.0, 6.086622], [3.147626, 2.8615, 6.086622], [0.0, 0.0, 0.0], [2.8615, 2.8615, 0.0], [0.0, 0.0, 4.057748], [2.8615, 2.8615, 4.057748], [2.8615, 0.0, 2.028874], [0.0, 2.8615, 2.028874], [2.8615, 0.0, 6.086622], [0.0, 2.8615, 6.086622]]}, "structure_after_relaxing_A": {"symbols": ["O", "O", "O", "O", "O", "O", "O", "O", "O", "O", "O", "O", "Sc", "Sc", "Sc", "Sc", "La", "La", "La", "La"], "cell": [[5.723, 0.0, 0.0], [0.0, 5.723, 0.0], [0.0, 0.0, 8.109159]], "positions": [[1.178009, 1.689717, 7.68645], [4.039509, 1.171783, 0.422709], [1.683491, 4.551217, 7.68645], [4.544991, 4.033283, 0.422709], [0.559468, 0.171918, 2.02729], [2.302032, 3.033418, 2.02729], [1.178009, 1.689717, 4.477288], [4.039509, 1.171783, 3.631871], [1.683491, 4.551217, 4.477288], [4.544991, 4.033283, 3.631871], [5.163532, -0.171918, 6.081869], [3.420968, 2.689582, 6.081869], [0.0, 0.0, 0.0], [2.8615, 2.8615, 0.0], [-0.0, -0.0, 4.054579], [2.8615, 2.8615, 4.054579], [2.916551, -0.227477, 2.02729], [-0.055051, 2.634023, 2.02729], [2.806449, 0.227477, 6.081869], [0.055051, 3.088977, 6.081869]]}}], "superlattice": {"thicknesses_A": {"LaScO₃": 22.3, "PbZrO₃": 27.4}, "atoms_held": [1, 3, 6, 8, 11, 14, 17, 20, 23, 26, 29, 31, 34, 36, 39, 42, 45, 48, 51, 53, 56, 59, 63, 66, 70, 73, 76, 79, 82, 85, 89, 92, 95, 98, 102, 105, 108, 111, 115, 118], "structure_before_relaxing_A": {"symbols": ["O", "O", "O", "O", "O", "O", "O", "O", "O", "O", "O", "O", "O", "O", "O", "O", "O", "O", "O", "O", "O", "O", "O", "O", "O", "O", "O", "O", "O", "O", "O", "O", "O", "Sc", "Sc", "Sc", "Sc", "Sc", "Sc", "Sc", "Sc", "Sc", "Sc", "Sc", "La", "La", "La", "La", "La", "La", "La", "La", "La", "La", "La", "O", "O", "O", "O", "O", "O", "O", "O", "O", "O", "O", "O", "O", "O", "O", "O", "O", "O", "O", "O", "O", "O", "O", "O", "O", "O", "O", "O", "O", "O", "O", "O", "O", "O", "O", "O", "O", "O", "O", "Zr", "Zr", "Zr", "Zr", "Zr", "Zr", "Zr", "Zr", "Zr", "Zr", "Zr", "Zr", "Zr", "Pb", "Pb", "Pb", "Pb", "Pb", "Pb", "Pb", "Pb", "Pb", "Pb", "Pb", "Pb", "Pb"], "cell": [[5.723, 0.0, 0.0], [0.0, 5.723, 0.0], [0.0, 0.0, 49.706709]], "positions": [[1.178009, 1.689717, 49.284], [1.178009, 1.689717, 7.68645], [1.178009, 1.689717, 15.795609], [4.039509, 1.171783, 8.531868], [4.039509, 1.171783, 16.641027], [1.683491, 4.551217, 49.284], [1.683491, 4.551217, 7.68645], [1.683491, 4.551217, 15.795609], [4.544991, 4.033283, 8.531868], [4.544991, 4.033283, 16.641027], [0.559468, 0.171918, 2.02729], [0.559468, 0.171918, 10.136449], [0.559468, 0.171918, 18.245608], [2.302032, 3.033418, 2.02729], [2.302032, 3.033418, 10.136449], [2.302032, 3.033418, 18.245608], [1.178009, 1.689717, 4.477288], [1.178009, 1.689717, 12.586447], [1.178009, 1.689717, 20.695606], [4.039509, 1.171783, 3.631871], [4.039509, 1.171783, 11.74103], [4.039509, 1.171783, 19.850189], [1.683491, 4.551217, 4.477288], [1.683491, 4.551217, 12.586447], [1.683491, 4.551217, 20.695606], [4.544991, 4.033283, 3.631871], [4.544991, 4.033283, 11.74103], [4.544991, 4.033283, 19.850189], [5.163532, 5.551082, 6.081869], [5.163532, 5.551082, 14.191028], [3.420968, 2.689582, 6.081869], [3.420968, 2.689582, 14.191028], [3.420968, 2.689582, 22.300187], [0.0, 0.0, 0.0], [0.0, 0.0, 8.109159], [0.0, 0.0, 16.218318], [2.8615, 2.8615, 8.109159], [2.8615, 2.8615, 16.218318], [0.0, 0.0, 4.054579], [0.0, 0.0, 12.163738], [0.0, 0.0, 20.272897], [2.8615, 2.8615, 4.054579], [2.8615, 2.8615, 12.163738], [2.8615, 2.8615, 20.272897], [2.916551, 5.495523, 2.02729], [2.916551, 5.495523, 10.136449], [2.916551, 5.495523, 18.245608], [5.667949, 2.634023, 2.02729], [5.667949, 2.634023, 10.136449], [5.667949, 2.634023, 18.245608], [2.806449, 0.227477, 6.081869], [2.806449, 0.227477, 14.191028], [0.055051, 3.088977, 6.081869], [0.055051, 3.088977, 14.191028], [0.055051, 3.088977, 22.300187], [1.149236, 1.710509, 24.168432], [1.149236, 1.710509, 32.601208], [1.149236, 1.710509, 41.033984], [4.010736, 1.150991, 24.64833], [4.010736, 1.150991, 33.081106], [4.010736, 1.150991, 41.513882], [4.010736, 1.150991, 0.239949], [1.712264, 4.572009, 24.168432], [1.712264, 4.572009, 32.601208], [1.712264, 4.572009, 41.033984], [4.573764, 4.012491, 24.64833], [4.573764, 4.012491, 33.081106], [4.573764, 4.012491, 41.513882], [4.573764, 4.012491, 0.239949], [0.344603, 0.050355, 26.516575], [0.344603, 0.050355, 34.949351], [0.344603, 0.050355, 43.382127], [2.516897, 2.911855, 26.516575], [2.516897, 2.911855, 34.949351], [2.516897, 2.911855, 43.382127], [1.149236, 1.710509, 28.864718], [1.149236, 1.710509, 37.297494], [1.149236, 1.710509, 45.73027], [4.010736, 1.150991, 28.38482], [4.010736, 1.150991, 36.817596], [4.010736, 1.150991, 45.250372], [1.712264, 4.572009, 28.864718], [1.712264, 4.572009, 37.297494], [1.712264, 4.572009, 45.73027], [4.573764, 4.012491, 28.38482], [4.573764, 4.012491, 36.817596], [4.573764, 4.012491, 45.250372], [5.378397, 5.672645, 22.300187], [5.378397, 5.672645, 30.732963], [5.378397, 5.672645, 39.165739], [5.378397, 5.672645, 47.598515], [3.206103, 2.811145, 30.732963], [3.206103, 2.811145, 39.165739], [3.206103, 2.811145, 47.598515], [0.0, 0.0, 24.408381], [0.0, 0.0, 32.841157], [0.0, 0.0, 41.273933], [2.8615, 2.8615, 24.408381], [2.8615, 2.8615, 32.841157], [2.8615, 2.8615, 41.273933], [2.8615, 2.8615, 0.0], [0.0, 0.0, 28.624769], [0.0, 0.0, 37.057545], [0.0, 0.0, 45.490321], [2.8615, 2.8615, 28.624769], [2.8615, 2.8615, 37.057545], [2.8615, 2.8615, 45.490321], [2.846385, 5.620709, 26.516575], [2.846385, 5.620709, 34.949351], [2.846385, 5.620709, 43.382127], [0.015115, 2.759209, 26.516575], [0.015115, 2.759209, 34.949351], [0.015115, 2.759209, 43.382127], [2.876615, 0.102291, 22.300187], [2.876615, 0.102291, 30.732963], [2.876615, 0.102291, 39.165739], [2.876615, 0.102291, 47.598515], [5.707885, 2.963791, 30.732963], [5.707885, 2.963791, 39.165739], [5.707885, 2.963791, 47.598515]]}, "structure_after_relaxing_A": {"symbols": ["O", "O", "O", "O", "O", "O", "O", "O", "O", "O", "O", "O", "O", "O", "O", "O", "O", "O", "O", "O", "O", "O", "O", "O", "O", "O", "O", "O", "O", "O", "O", "O", "O", "Sc", "Sc", "Sc", "Sc", "Sc", "Sc", "Sc", "Sc", "Sc", "Sc", "Sc", "La", "La", "La", "La", "La", "La", "La", "La", "La", "La", "La", "O", "O", "O", "O", "O", "O", "O", "O", "O", "O", "O", "O", "O", "O", "O", "O", "O", "O", "O", "O", "O", "O", "O", "O", "O", "O", "O", "O", "O", "O", "O", "O", "O", "O", "O", "O", "O", "O", "O", "Zr", "Zr", "Zr", "Zr", "Zr", "Zr", "Zr", "Zr", "Zr", "Zr", "Zr", "Zr", "Zr", "Pb", "Pb", "Pb", "Pb", "Pb", "Pb", "Pb", "Pb", "Pb", "Pb", "Pb", "Pb", "Pb"], "cell": [[5.723, 0.0, 0.0], [0.0, 5.723, 0.0], [0.0, 0.0, 49.706709]], "positions": [[1.128481, 1.75664, 49.517234], [1.178009, 1.689717, 7.68645], [1.175458, 1.690552, 15.793015], [4.039509, 1.171783, 8.531868], [4.032111, 1.165538, 16.635548], [1.765349, 4.628154, 49.510815], [1.683491, 4.551217, 7.68645], [1.682355, 4.551337, 15.797487], [4.544991, 4.033283, 8.531868], [4.541457, 4.035756, 16.646825], [0.528904, 0.157486, 2.04355], [0.559468, 0.171918, 10.136449], [0.549838, 0.168018, 18.243478], [2.341716, 3.009992, 2.032882], [2.302032, 3.033418, 10.136449], [2.31696, 3.026849, 18.243158], [1.177358, 1.695752, 4.470276], [1.178009, 1.689717, 12.586447], [1.088183, 1.760361, 20.610302], [4.042108, 1.17781, 3.652032], [4.039509, 1.171783, 11.74103], [4.041776, 1.190335, 19.827968], [1.69163, 4.55629, 4.467358], [1.683491, 4.551217, 12.586447], [1.632564, 4.511521, 20.619063], [4.545068, 4.032465, 3.65605], [4.544991, 4.033283, 11.74103], [4.527853, 4.04042, 19.903141], [5.164675, 5.549157, 6.088185], [5.163532, 5.551082, 14.191028], [3.420866, 2.688879, 6.088976], [3.420968, 2.689582, 14.191028], [3.360311, 2.842957, 22.356295], [0.020841, -0.041383, -0.014595], [0.0, 0.0, 8.109159], [-0.004815, 0.003263, 16.218876], [2.8615, 2.8615, 8.109159], [2.863134, 2.857362, 16.219079], [-0.006154, -0.003123, 4.060564], [0.0, 0.0, 12.163738], [-0.002289, 0.017296, 20.262787], [2.874025, 2.86367, 4.075756], [2.8615, 2.8615, 12.163738], [2.840523, 2.828097, 20.271975], [2.896795, 5.506253, 2.045155], [2.916551, 5.495523, 10.136449], [2.908904, 5.483711, 18.244732], [5.679378, 2.622389, 2.045996], [5.667949, 2.634023, 10.136449], [5.671153, 2.645185, 18.263323], [2.808879, 0.226241, 6.087173], [2.806449, 0.227477, 14.191028], [0.055882, 3.088831, 6.085742], [0.055051, 3.088977, 14.191028], [0.03459, 3.103468, 22.243585], [1.124955, 1.726005, 24.037788], [1.149236, 1.710509, 32.601208], [1.142861, 1.719265, 41.029554], [4.007983, 1.162483, 24.735926], [4.010736, 1.150991, 33.081106], [4.01626, 1.161525, 41.511146], [4.094455, 1.259942, 0.458661], [1.601859, 4.47721, 24.033235], [1.712264, 4.572009, 32.601208], [1.717806, 4.582018, 41.02975], [4.568411, 4.010604, 24.655222], [4.573764, 4.012491, 33.081106], [4.566853, 4.020373, 41.504746], [4.483641, 4.103329, 0.470056], [0.366522, -0.013626, 26.517079], [0.344603, 0.050355, 34.949351], [0.358257, 0.08936, 43.374632], [2.501526, 2.921214, 26.516223], [2.516897, 2.911855, 34.949351], [2.500688, 2.939681, 43.369798], [1.153665, 1.705989, 28.872307], [1.149236, 1.710509, 37.297494], [1.148341, 1.727637, 45.689668], [4.007259, 1.149676, 28.373227], [4.010736, 1.150991, 36.817596], [4.055428, 1.206172, 45.206468], [1.707632, 4.569171, 28.882262], [1.712264, 4.572009, 37.297494], [1.724569, 4.594886, 45.701107], [4.566839, 4.020043, 28.370421], [4.573764, 4.012491, 36.817596], [4.531205, 4.060236, 45.21858], [5.306702, 5.574373, 22.358154], [5.374527, 5.662431, 30.731094], [5.378397, 5.672645, 39.165739], [5.428672, 5.890959, 47.58497], [3.212162, 2.812196, 30.731366], [3.206103, 2.811145, 39.165739], [3.144851, 2.969028, 47.587805], [-0.020185, 0.042222, 24.404968], [0.0, 0.0, 32.841157], [-0.001291, -0.006044, 41.275386], [2.871802, 2.859178, 24.388622], [2.8615, 2.8615, 32.841157], [2.860631, 2.859571, 41.265989], [2.8512, 2.834629, -0.042062], [0.009041, 0.01284, 28.619633], [0.0, 0.0, 37.057545], [-0.013678, -0.038322, 45.497912], [2.85098, 2.86537, 28.617326], [2.8615, 2.8615, 37.057545], [2.867501, 2.835949, 45.45791], [2.873077, 5.637464, 26.557095], [2.846385, 5.620709, 34.949351], [2.838638, 5.585571, 43.373894], [-0.010016, 2.85003, 26.511222], [0.015115, 2.759209, 34.949351], [0.012467, 2.698043, 43.373028], [2.811698, 0.07401, 22.215132], [2.877479, 0.106166, 30.742516], [2.876615, 0.102291, 39.165739], [2.823524, -0.138974, 47.592323], [5.70329, 2.978816, 30.741917], [5.707885, 2.963791, 39.165739], [5.748321, 2.645233, 47.588604]]}}, "run_times": ["r²SCAN relaxation of a strained layer in the DFT code, 4 runs (20 atoms): 24 to 50 s each on 16 vCPUs (AMD EPYC, Intel Xeon).", "r²SCAN bands and permittivity of a strained layer in the DFT code, 2 runs (20 atoms): 54 to 106 s each on 16 vCPUs (AMD EPYC, Intel Xeon).", "r²SCAN, HSE06, dielectric-dependent hybrid and spin–orbit levels of a strained layer in the DFT code, 2 runs (20 atoms): 137 to 295 s each on 16 vCPUs (AMD EPYC, Intel Xeon).", "r²SCAN relaxation of the superlattice (120 atoms): 272 s on 16 vCPUs (AMD EPYC)."]}